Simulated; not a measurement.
{"formula": "BeP2", "space_group": "P2_1/c", "property": "dielectric response", "method": {"name": "r²SCAN perturbation theory, at 0 K", "program": "dft", "known_error": "In our tests against measurements, in r²SCAN, electronic permittivities of main-group and closed-shell compounds were typically 4% too high (65 crystals), and static ones under 20 were 4% off (85, mostly measured at room temperature)."}, "notes": ["In our tests on crystals that have gaps under 1.5 eV and no Pb or Bi, the electronic permittivity was up to 40% off.", "The indices and the reflectance, at normal incidence, hold well below the gap and above the vibrations, and the polarisability is by Clausius and Mossotti's relation. A single permittivity is a mean over directions, and the single index and the reflectance follow from the mean electronic permittivity. The principal indices are listed lowest first, and the birefringence is their spread.", "Tensors have x along a and y in the plane of a and b, and a Born tensor is that of the atom at its site's listed position, with a row for each direction of the field. An element's sites are numbered in the structure's order.", "The listed frequencies are harmonic, at Γ and transverse, with each degenerate set given once. Stability away from Γ wasn't calculated.", "The remaining notes are on the crystal's structure and ground state.", "The gap in r²SCAN is typically 20 to 30% too narrow, by our tests."], "caution": "Some of these results are doubtful; see the notes after them.", "values": {"static_permittivity": 8.82, "electronic_permittivity": 8.52, "ionic_permittivity": 0.3, "refractive_index": 2.92, "principal_refractive_indices": [2.864, 2.883, 3.007], "birefringence": 0.144, "reflectance_below_the_gap": 0.24, "electronic_polarisability_Å3_per_formula_unit": 8.32, "static_permittivity_tensor": [[8.67, 0, -0.12], [0, 8.56, 0], [-0.12, 0, 9.23]], "electronic_permittivity_tensor": [[8.34, 0, -0.14], [0, 8.2, 0], [-0.14, 0, 9.01]], "born_charges_e": [{"site": "Be1", "mean": 0.8, "tensor": [[0.74, -0.02, 0.01], [-0.02, 0.95, -0.01], [0.01, 0.11, 0.72]]}, {"site": "Be2", "mean": 0.79, "tensor": [[0.89, -0.47, 0.05], [-0.34, 0.87, -0.07], [0.07, -0.12, 0.6]]}, {"site": "P1", "mean": -0.44, "tensor": [[-0.59, -0.13, -0.01], [-0.12, -0.1, 0.05], [0.01, -0.1, -0.64]]}, {"site": "P2", "mean": -0.41, "tensor": [[-0.55, 0.02, 0.32], [-0.08, -0.36, 0.05], [0.35, 0.07, -0.31]]}, {"site": "P3", "mean": -0.38, "tensor": [[-0.25, 0.1, -0.32], [0, -0.46, -0.07], [-0.36, -0.04, -0.43]]}, {"site": "P4", "mean": -0.36, "tensor": [[-0.25, -0.13, -0.04], [0.15, -0.89, 0.02], [-0.08, -0.04, 0.06]]}], "infrared_active_frequencies_cm-1": [158, 167, 179, 195, 211, 243, 256, 267, 273, 301, 332, 353, 381, 419, 435, 449, 453, 457, 463, 468, 478, 525, 540, 554, 555, 589, 602, 604, 608, 611, 617, 644, 662], "permittivity_that_each_adds": [0.0, 0.0, 0.0, 0.0, 0.0, 0.0, 0.0, 0.01, 0.0, 0.0, 0.0, 0.02, 0.0, 0.01, 0.01, 0.0, 0.0, 0.0, 0.0, 0.0, 0.0, 0.0, 0.01, 0.02, 0.0, 0.01, 0.0, 0.04, 0.04, 0.01, 0.07, 0.0, 0.03], "other_optical_frequencies_cm-1": [136, 141, 153, 164, 179, 182, 190, 193, 227, 228, 241, 269, 270, 295, 333, 370, 411, 423, 442, 446, 457, 458, 463, 466, 506, 535, 553, 557, 590, 607, 609, 613, 621, 622, 641, 663], "highest_polar_longitudinal_frequency_cm-1": 665}, "structure": {"cell": {"a": 8.202, "b": 6.884, "c": 7.078, "beta": 102.45}, "sites": [["Be", "4e", 0.0906, 0.2495, 0.3974], ["Be", "4e", 0.3876, 0.5944, 0.2224], ["P", "4e", 0.057, 0.7464, 0.8894], ["P", "4e", 0.2367, 0.5129, 0.4303], ["P", "4e", 0.24, 0.5105, 0.9386], ["P", "4e", 0.3889, 0.5808, 0.7213]], "relaxed_in": "r²SCAN", "starting_structure": "a guess, made by putting other elements into another crystal's structure, and relaxing or resizing it with learned potentials"}, "ground_state": {"method": "r²SCAN", "program": "dft", "energy_above_hull_meV_per_atom": 0, "magnetic_order": "none"}, "notes_on_the_results": {"notes": ["The k-mesh may be coarse for the vibrations. It wasn't refined further, since a small error in their forces would change the static permittivity by under 4%.", "The least direct gap is only 1.27 eV in r²SCAN, whose gaps are usually too narrow, so the electronic permittivity and the figures that grow with it may be too large. In our tests r²SCAN's ε∞ was 7% above measurement in GaAs, but 29% in Cu₂O, whose band edge has d states.", "Of the 0.30 that the ions add to the mean permittivity, 0.07 comes from the vibration at 617 cm⁻¹ (kinetic energy 84% Be and 16% P), 0.04 from that at 604 cm⁻¹ (79% Be and 21% P) and 0.04 from that at 608 cm⁻¹ (84% Be and 16% P). The polar vibrations' mean frequency, weighted by what each adds and taken over inverse squares, is 519 cm⁻¹. That leaves out those under 267 cm⁻¹, which together add only 0.01.", "The lowest optical vibration's kinetic energy is 96% P, and the highest one's 77% Be and 23% P.", "The structure's symmetry forbids piezoelectricity."]}, "run_times": {"this_property": ["r²SCAN DFPT Γ-point phonons, permittivity and Born charges with their ground state (24 atoms, 60 k-points, 280-point k-mesh for the density and further k-points of its own for the field's response): 3.1 min on 16 vCPUs (AMD EPYC)."]}}